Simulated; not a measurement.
{"formula": "Na2AgAlP2", "space_group": "Ibam", "property": "orbital make-up of the electronic states", "method": {"name": "r²SCAN, with Löwdin's projections of the states", "program": "our DFT code", "known_error": "In our tests on 61 crystals, our DFT code and VASP agreed within 0.05 eV on a centre and 1 point on a share nine times in ten, but another choice of orbitals often changes a share by 10 to 60% of itself, and typically moves a centre by 0.1 eV, or by 0.3 for an early metal's d and 0.7 for a metal's p."}, "notes": ["Our DFT code projects the states on free atoms' orbitals, made orthogonal by Löwdin's method, and our own script averages over energy, so counts and shares are approximate.", "A shell's centre is the mean energy of the middle 80% of its filled states, over all its element's atoms, and its marks are the means around their 10% and 90% points. Its count includes its share of the bonds, so a formally empty shell has one too.", "Energies are from the valence-band top, and states are counted down to −12 eV, or −17 for Al 3p and P 3p. A shell may have gaps between its marks, so its centre is a mean and needn't be a level. Weight in a distant band can pull a mark far out, and the centre too.", "The shares of the highest filled and the lowest empty state are means over any states that are degenerate with them. Those within 0.3 eV can differ, since a flatter band nearby can outweigh that state.", "The remaining notes are on the crystal's structure and ground state.", "The gap in r²SCAN is typically 20 to 30% too narrow, by our tests."], "caution": "Some of these results are doubtful; see the notes after them.", "structure": {"cell": {"a": 5.785, "b": 13.706, "c": 5.934}, "sites": [["Na", "8j", 0.2167, 0.178, 0], ["Ag", "4a", 0, 0, 0.25], ["Al", "4b", 0.5, 0, 0.25], ["P", "8j", 0.2079, 0.3918, 0]], "relaxed_in": "r²SCAN", "starting_structure": "a calculated one, made by putting other elements into a structure from the Materials Project or the Crystallography Open Database and relaxing it with the learned potential PET-OMat"}, "values": {"filled_shells": {"Ag 4d": {"electrons_per_atom": 9.8, "centre_eV": -4.57, "lower_mark_eV": -5.6, "upper_mark_eV": -2.8}, "Al 3p": {"electrons_per_atom": 1.9, "centre_eV": null, "lower_mark_eV": null, "upper_mark_eV": -1.8}, "P 3p": {"electrons_per_atom": 4.3, "centre_eV": -2.51, "lower_mark_eV": -5.3, "upper_mark_eV": -0.6}}, "shares_within_0.3_eV_of_the_valence_band_top_percent": {"P 3p": 81, "Ag 4d": 11, "Al 3p": 3, "the rest": 5}, "shares_within_0.3_eV_of_the_conduction_band_bottom_percent": {"P 3p": 9, "Al 3p": 5, "Ag 4d": 2, "the rest": 84}, "shares_of_the_highest_filled_state_percent": {"P 3p": 84, "Ag 4d": 11, "Al 3p": 3, "the rest": 2}, "shares_of_the_lowest_empty_state_percent": {"P 3p": 4, "the rest": 96}}, "ground_state": {"method": "r²SCAN", "program": "our DFT code", "energy_above_hull_meV_per_atom": 0, "magnetic_order": "none"}, "notes_on_the_results": {"notes": ["Part of Al 3p lies far down, among the s bands, which pull its lower mark down to −10.6 eV, and can pull its centre too, which comes out at −5.76 eV, so neither is given as a value.", "The rest of the states lies in shells that aren't named, such as most elements' outer s, or in no orbital, as between the atoms. At the conduction-band bottom it is so large that the named shells are a poor description. Most metals' empty p shells aren't projected on, so their neighbours' counts and shares take in part of that weight.", "The remaining notes are on the crystal's structure and ground state.", "Learned potentials relaxed some other structures of this formula and put them higher, and DFT didn't calculate them, so one may still be lower."]}, "run_times": {"this_property": ["Our DFT code, r²SCAN single point with density of states (12 atoms, 5×5×5 k-mesh, 11×11×11 k-mesh for the density of states): 29 s on 16 vCPUs (Intel Xeon)."]}}